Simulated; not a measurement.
{"material": "amorphous B₂₆Si₂₆Al₂₅Ba₂₃ oxide", "family": "silicate glasses and oxynitrides", "design": {"base": "Si", "second": "B", "second_percent": 26, "third": "Al", "third_percent": 25, "fourth": "Ba", "fourth_percent": 23, "nitrogen": 0}, "nominal_atomic_percent": {"Al": 9.94, "B": 10.34, "Ba": 9.15, "O": 60.24, "Si": 10.34}, "method": "One cell of this glass, which learned potentials quenched from the melt and DFT then relaxed. One cell's values scatter about the glass's. Springs kept the hot anions from pairing. So fast a quench leaves more disorder than a real glass has, and the composition may really crystallise or unmix. VASP then calculated the cells in r²SCAN+rVV10 at one k-point, without spin. A cell counts as relaxed if no force is over 0.15 eV/Å. A learned potential proposes how the ions follow a strain or a field, and directions in which it slides are pinned. That can leave one cell's modulus a fifth too high. The moduli are Voigt's averages, an upper bound. Neighbours are counted within 1.32 times the cation's usual distance to its three nearest anions, and their means are over the cations. The mean bond length averages each kind of bond's median. The formation energy is from the elements' crystals and molecules, whose runs had their own cutoff and k-meshes, with no correction. The electrons' responses are plain r²SCAN's. The spectrum is of independent electrons on a finer mesh, with the empty bands raised by HSE06's shift. Tauc's line is fitted where α is 30,000 to 200,000 per cm, and no gap is given where it ends well below the cells' lowest transitions. The index is at 633 nm, from ε∞ in a finite field, with that spectrum's dispersion.", "check_against_measurements": {"summary": "Against measurements on dense films and bulk glasses of oxides and oxynitrides, this method's mean error, and its root-mean-square error in a change, were: density 1% low and 5% (45 cases); Young's modulus 18% low and 21% (29 cases); index 1% high and 3% (34 cases); dielectric constant κ 3% low and 37% (76 cases); Tauc gap 13% low and 23% (31 cases, and 1 with no value). Over amorphous materials of all sorts, they were 1% high and 2% for 50 bond lengths, and 1% high and 13% for 53 coordination numbers. No formation energy or thermal conductivity was compared.", "properties": {"density": {"bar": "met", "least_change_taken_as_resolved": "12%"}, "Young's modulus": {"bar": "missed, with an error in a change of 21% (23% among films), against a bar of 11% and 64% for predicting no change", "least_change_taken_as_resolved": "26%"}, "refractive index": {"bar": "missed, with an error in a change of 4.1% among films, against a bar of 3.5% and 19% for predicting no change", "least_change_taken_as_resolved": "7%"}, "dielectric constant κ": {"bar": "missed, with an error in a change of 37% (45% among films), against a bar of 15% and 90% for predicting no change", "least_change_taken_as_resolved": "57%"}, "Tauc gap": {"bar": "missed, with an error in a change of 23%, against a bar of 9% and 39% for predicting no change", "least_change_taken_as_resolved": "26%"}, "mean bond length": {"bar": "missed, with an error in a change of 2.7% among films, against a bar of 2% and 22% for predicting no change", "least_change_taken_as_resolved": "4%"}, "mean coordination number": {"bar": "missed, with an error in a change of 13% (15% among films), against a bar of 10% and 69% for predicting no change", "least_change_taken_as_resolved": "17%"}}}, "atoms_in_the_cell": {"Al": 10, "B": 10, "Ba": 9, "O": 59, "Si": 10}, "density_g_per_cm3": 3.509, "youngs_modulus_gpa": 68.471, "mean_coordination": 4.821, "mean_bond_length_angstrom": 2.11, "formation_energy_ev_per_atom": -3.041, "static_dielectric_constant": 7.945, "refractive_index": 1.631, "tauc_gap_ev": 6.191, "bulk_modulus_gpa": 50.437, "shear_modulus_gpa": 26.878, "electronic_dielectric_constant": 2.618, "hse06_gap_between_levels_at_gamma_ev": 5.044, "failures": [], "structure_from_the_learned_potential": {"cubic_cell_side_angstrom": 11.102, "positions_angstrom": {"Al": [[7.939, 7.377, 4.182], [10.318, 6.735, 1.347], [10.873, 4.311, 7.158], [10.167, 7.3, 9.21], [10.203, 5.245, 4.601], [7.814, 6.706, 6.71], [1.156, 10.86, 7.372], [5.858, 4.468, 8.198], [6.479, 9.62, 5.717], [3.791, 9.095, 7.041]], "B": [[5.145, 9.614, 9.399], [1.027, 6.415, 8.481], [7.576, 0.266, 3.481], [2.856, 2.75, 2.15], [5.162, 2.592, 6.466], [5.988, 5.794, 10.468], [8.508, 5.867, 11.0], [4.353, 6.937, 0.79], [2.177, 1.088, 9.524], [7.517, 5.5, 2.16]], "Ba": [[0.382, 1.426, 4.122], [5.786, 1.87, 10.745], [6.781, 9.087, 0.994], [4.454, 0.575, 3.868], [2.781, 4.645, 10.512], [8.241, 1.927, 6.561], [8.754, 2.514, 1.877], [4.769, 4.554, 3.476], [2.066, 9.07, 10.993]], "O": [[4.865, 6.586, 10.56], [7.043, 5.374, 7.39], [8.56, 10.088, 9.415], [10.626, 0.18, 10.404], [10.346, 6.693, 3.299], [10.833, 6.02, 8.021], [1.772, 3.475, 1.557], [10.691, 2.823, 10.754], [10.847, 8.455, 1.714], [10.531, 10.955, 7.702], [7.165, 6.372, 10.863], [4.816, 10.03, 6.019], [8.205, 2.226, 10.109], [6.935, 4.317, 2.08], [2.708, 2.414, 3.446], [9.892, 3.338, 8.287], [10.859, 8.916, 9.253], [8.798, 6.251, 5.27], [3.957, 9.38, 8.762], [8.61, 0.986, 4.016], [8.736, 5.722, 1.425], [9.469, 6.998, 10.798], [8.911, 4.752, 10.269], [0.059, 9.111, 4.464], [3.21, 5.497, 5.548], [2.248, 10.404, 3.976], [2.1, 6.485, 7.693], [5.808, 2.77, 7.698], [1.968, 9.495, 6.481], [1.88, 11.004, 8.958], [7.042, 6.534, 2.948], [6.825, 10.471, 4.251], [7.516, 10.123, 7.042], [5.849, 2.446, 5.328], [10.744, 4.127, 3.186], [1.592, 1.236, 6.569], [7.095, 0.454, 2.187], [4.292, 8.253, 1.072], [2.813, 2.104, 8.836], [0.534, 5.631, 1.108], [6.967, 7.898, 5.583], [3.766, 2.602, 6.406], [11.053, 1.155, 1.686], [0.54, 5.794, 5.496], [4.004, 2.621, 1.445], [4.301, 7.467, 6.809], [9.985, 3.842, 5.714], [8.772, 8.707, 3.409], [2.241, 7.698, 4.568], [1.44, 3.752, 7.358], [3.917, 5.878, 1.472], [1.816, 1.322, 10.83], [8.552, 7.774, 8.055], [5.295, 10.5, 10.392], [1.001, 6.809, 9.758], [5.904, 4.522, 9.963], [6.28, 8.828, 9.014], [4.216, 5.012, 7.962], [1.977, 5.363, 3.337]], "Si": [[3.535, 6.107, 7.041], [0.921, 4.646, 2.318], [1.678, 9.197, 4.798], [7.699, 9.213, 8.35], [1.915, 6.114, 4.76], [0.211, 1.388, 0.156], [10.345, 8.363, 3.266], [10.158, 10.365, 9.176], [9.375, 3.267, 9.81], [2.398, 2.478, 7.25]]}}, "structure_relaxed_by_dft": {"cubic_cell_side_angstrom": 11.034, "positions_angstrom": {"Al": [[7.81, 7.415, 4.118], [10.285, 6.663, 1.276], [10.896, 4.471, 7.059], [9.921, 7.252, 8.989], [10.091, 5.224, 4.544], [7.672, 6.659, 6.596], [1.123, 10.803, 7.333], [5.747, 4.444, 8.146], [6.43, 9.661, 5.703], [3.755, 9.072, 6.952]], "B": [[5.05, 9.535, 9.35], [1.226, 6.531, 8.487], [7.571, 0.317, 3.453], [2.851, 2.69, 2.166], [5.102, 2.534, 6.423], [5.945, 5.765, 10.417], [8.45, 5.729, 10.95], [4.347, 6.898, 0.927], [2.179, 1.054, 9.491], [7.413, 5.544, 2.169]], "Ba": [[0.345, 1.441, 4.146], [5.812, 1.846, 10.645], [6.798, 9.029, 0.972], [4.454, 0.535, 3.715], [2.825, 4.558, 10.5], [8.218, 1.998, 6.632], [8.727, 2.565, 1.844], [4.747, 4.462, 3.551], [2.114, 8.978, 10.943]], "O": [[4.846, 6.556, 10.607], [6.92, 5.314, 7.269], [8.527, 9.868, 9.449], [10.619, 11.008, 10.45], [10.353, 6.659, 3.279], [10.923, 6.111, 8.08], [1.735, 3.367, 1.577], [10.59, 2.624, 10.629], [10.764, 8.383, 1.621], [10.437, 10.84, 7.719], [7.164, 6.326, 10.7], [4.773, 10.082, 5.992], [8.196, 2.037, 9.603], [6.885, 4.335, 2.078], [2.727, 2.405, 3.481], [9.897, 3.61, 8.262], [10.826, 8.727, 9.163], [8.664, 6.229, 5.161], [3.887, 9.278, 8.685], [8.594, 1.046, 3.991], [8.634, 5.834, 1.457], [9.508, 6.721, 10.598], [8.697, 4.415, 10.534], [0.023, 9.109, 4.39], [3.186, 5.489, 5.519], [2.24, 10.342, 3.866], [2.092, 6.755, 7.461], [5.707, 2.747, 7.676], [1.945, 9.491, 6.383], [1.884, 10.916, 8.892], [6.874, 6.571, 2.922], [6.832, 10.437, 4.222], [7.445, 10.122, 7.067], [5.817, 2.38, 5.301], [10.622, 4.076, 3.162], [1.481, 1.297, 6.592], [7.079, 0.495, 2.15], [4.338, 8.218, 1.214], [2.774, 2.108, 8.816], [0.523, 5.513, 1.074], [6.915, 7.94, 5.553], [3.711, 2.568, 6.353], [10.965, 1.099, 1.732], [0.491, 5.736, 5.516], [3.993, 2.55, 1.447], [4.392, 7.485, 6.656], [9.902, 3.868, 5.703], [8.705, 8.66, 3.3], [2.163, 7.651, 4.494], [1.492, 3.843, 7.327], [3.889, 5.831, 1.583], [1.829, 1.232, 10.814], [8.429, 7.693, 7.951], [5.186, 10.424, 10.346], [1.519, 6.7, 9.762], [5.824, 4.49, 9.906], [6.199, 8.746, 8.985], [4.137, 5.088, 7.948], [1.917, 5.273, 3.356]], "Si": [[3.534, 6.187, 6.97], [0.897, 4.56, 2.308], [1.647, 9.166, 4.719], [7.603, 9.149, 8.323], [1.869, 6.073, 4.751], [0.225, 1.258, 0.2], [10.282, 8.317, 3.188], [10.12, 10.187, 9.175], [9.324, 3.17, 9.683], [2.362, 2.511, 7.232]]}}, "run_times": ["melt and quench on the learned potential PET-MAD-S 1.6 (with VASP's single points, to correct its pressure), 6 runs (98 to 101 atoms): 8,030 to 15,821 s each on 4 vCPUs (AMD EPYC).", "r²SCAN+rVV10 relaxation in VASP, 6 runs (98 to 101 atoms): 317 to 1,574 s each on 16 vCPUs (AMD EPYC).", "r²SCAN response to a field in VASP, 4 runs (98 to 101 atoms): 1,480 to 4,605 s each on 16 vCPUs (AMD EPYC).", "r²SCAN+rVV10 force constants in VASP, 4 runs (98 to 101 atoms): 437 to 601 s each on 16 vCPUs (AMD EPYC).", "r²SCAN+rVV10 elastic constants in VASP, 6 runs (98 to 101 atoms): 736 to 1,916 s each on 16 vCPUs (AMD EPYC, Intel Xeon).", "HSE06 levels in VASP, 4 runs (98 to 101 atoms): 160 to 342 s each on 16 vCPUs (AMD EPYC, Intel Xeon).", "r²SCAN optical spectrum in VASP, 4 runs (98 to 101 atoms): 662 to 1,482 s each on 16 vCPUs (AMD EPYC)."]}